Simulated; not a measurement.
{"formula": "Cs2CeAsS3Cl2", "space_group": "Pnma", "property": "lattice thermal conductivity", "of": {"temperature_K": 300}, "method": {"name": "the phonons' Boltzmann equation by relaxation times, with three-phonon and isotope scattering but none by spins, and wave-like tunnelling between branches, on forces from r²SCAN+rVV10", "program": "The DFT code and phono3py 4.13, with our own scripts for the force constants", "known_error": "In our tests near 300 K, some in PBEsol, crystals that were too anharmonic for this method or had imaginary modes came out at 0.3 to 4 times the measured value."}, "notes": ["The crystal is taken as perfectly ordered, and any mixing of its elements on one kind of site, as in a solid solution, would usually lower the conductivity, and greatly if their masses differ widely.", "The forces are those of the ferromagnetic state that was calculated, at 0 K. Heat that the spins carry is left out, and so is their scattering of phonons. That scattering would lower the lattice's part, above all where the spins are disordered. In our test at 300 K, MnF₂, MnO and MnTe, and NiO and Fe₂O₃ with a U, came out at 0.7 to 1.4 times their measured conductivities, but Cr₂O₃ at 3.4 times.", "An element's sites are numbered in the order in which the structure lists them.", "The remaining notes are on the crystal's structure and ground state.", "r²SCAN leaves the 4f electron of trivalent Ce at the Fermi level, which can make an insulator a metal. A partly filled 4f shell has several states in r²SCAN, and a calculation can end in one that is up to 0.1 eV per atom above the lowest.", "r²SCAN+rVV10 can choose the wrong magnetic order, or give one to a crystal that really has none."], "caution": "Some of these results are doubtful; see the notes after them.", "values": {"conductivity_W_per_m_K": null}, "structure": {"cell": {"a": 17.655, "b": 6.579, "c": 9.362}, "sites": [["Cs", "4c", 0.0712, 0.25, 0.0415], ["Cs", "4c", 0.2797, 0.25, 0.3388], ["Ce", "4c", 0.4401, 0.25, 0.934], ["As", "4c", 0.1368, 0.25, 0.6282], ["S", "4c", 0.0914, 0.25, 0.4044], ["S", "8d", 0.062, 0.5049, 0.7007], ["Cl", "4c", 0.2787, 0.25, 0.9707], ["Cl", "4c", 0.3918, 0.25, 0.6411]], "relaxed_in": "r²SCAN+rVV10", "starting_structure": "a calculated one from the Materials Project"}, "ground_state": {"method": "r²SCAN+rVV10", "program": "dft", "energy_above_hull_meV_per_atom": 9, "magnetic_order": "ferromagnetic", "kind_of_order_is_decided_in_this_method": false}, "notes_on_the_results": {"notes": ["The conductivity isn't settled, since the fitted force constants give imaginary phonons, among them one of 54i cm⁻¹ at Γ, moving the atoms mostly along b, with 59% of its kinetic energy on S (43% on S1 and 16% on S2) and 34% on Ce, so the crystal is probably unstable at 0 K in this method.", "With the imaginary modes simply left out, phono3py gives 0.43 W/(m K) at 300 K, as a mean over directions, with principal values from 0.24 to 0.56. That is by relaxation times and tunnelling, and without four-phonon scattering. It may be far off, and counts as no value. In our test in DFT, five real crystals with modes of up to 110i cm⁻¹ came out at 0.3 to 1.9 times their measured conductivities.", "Its stability wasn't tested further by a spectrum from frozen waves.", "The remaining notes are on the crystal's structure and ground state.", "The magnetic order is undecided, since the runs disagree on how the lowest states rank.", "The magnetic order is in doubt, since the runs that ranked the orders may have filled the orbitals differently.", "Beside the open 4f shell of trivalent Ce, the gap in r²SCAN+rVV10 usually opens at the 4f levels, and one of this size was typically a third of HSE06's in our tests."]}, "run_times": {"this_property": ["Drawing of randomly displaced supercells: 2 s on 4 vCPUs (AMD EPYC).", "r²SCAN+rVV10 single point, 42 runs (spin-polarised): from 77 s (108 atoms, 2 k-points) to 13 min (180 atoms, 2 k-points) on 16 vCPUs, summing to 3.5 h.", "r²SCAN+rVV10 single point, 2 runs (180 atoms, 2×2×2 k-mesh, spin-polarised): 12 min each on 32 vCPUs.", "PBEsol+U single point, 2 runs (36 atoms, 8 k-points, spin-polarised): 72 s to 5.7 min each on 4 vCPUs (AMD EPYC).", "PBEsol+U single point (36 atoms, 40 k-points, spin-polarised): 75 s on 16 vCPUs (AMD EPYC).", "PBEsol+U search for the lowest filling of the orbitals (36 atoms, 4 k-points, spin-polarised, light settings): 87 s on 4 vCPUs (AMD EPYC).", "PBEsol+U relaxation (36 atoms, 8 k-points, spin-polarised, 8 steps): 3.9 min on 16 vCPUs (AMD EPYC).", "PBEsol+U single point with band energies, 3 runs (36 atoms, 40 k-points, spin-polarised): from 73 s (bands at 13 k-points) to 2.2 min (bands at 39 k-points) on 16 vCPUs (AMD EPYC), summing to 4.8 min.", "PBEsol+U DFPT permittivity and Born charges with their ground state (36 atoms, 18 k-points, 384-point k-mesh for the field's response in a reduced basis, spin-polarised): 25 min on 32 vCPUs (Intel Xeon).", "phono3py, harmonic phonons, after a fit of force constants to given forces (36 atoms, 135 q-points): 5.5 min on 16 vCPUs (AMD EPYC).", "phono3py, phonon Boltzmann transport by relaxation times with three-phonon scattering, after a fit of force constants to given forces (36 atoms, 135 q-points): 7.9 min on 16 vCPUs (AMD EPYC).", "Together these used 89 vCPU-hours."]}}